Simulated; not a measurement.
{"formula": "NaB(OH)4", "space_group": "P2_1/c", "property": "phonon spectrum", "method": {"name": "harmonic phonons by finite displacements in r²SCAN+rVV10", "program": "The DFT code for the forces and phonopy 4.13 for the interpolation, with our own scripts for the force constants and sums", "known_error": "In our tests of r²SCAN on insulators without moments, the highest optical frequency at Γ, without any longitudinal shift, was typically 1.3% from the measured one (91 crystals) and the entropy at 298 K 1.2% (62), with nine in ten within about 6 and 4%, but one soft polar mode was 30% too low."}, "notes": ["The force constants are from frozen waves at 8 distinct wavevectors, on a superlattice that is at least 11 Å across.", "The LO–TO splitting is from Born charges and ε∞ found by perturbation theory with r²SCAN.", "The optical frequencies at Γ are without the shift of the longitudinal modes.", "The sums over the modes are given whether or not the crystal survives to each temperature, and leave out anharmonicity and thermal expansion.", "An instability between the calculated wavevectors could be missed, as could a weak one to a uniform strain.", "The Debye temperature is that of a Debye spectrum with the same mean frequency, and can lie far from the usual one, which rests on the sound waves.", "The dispersion's lines are in the reciprocal axes of the conventional cell, and run from Γ up to the wave that doubles the primitive cell. A point with * is interpolated, which is least sure for the lowest branches, and can make a real mode imaginary. At ζ = 0 the longitudinal modes have their shift for that direction. Only the lowest and the highest modes are listed, and … stands for the rest.", "Wavevectors q are in the reciprocal axes of the conventional cell.", "The remaining notes are on the crystal's structure and ground state.", "The gap in r²SCAN+rVV10 is typically 20 to 30% too narrow, by our tests."], "caution": "Some of these results are doubtful; see the notes after them.", "structure": {"cell": {"a": 6.071, "b": 10.297, "c": 5.808, "beta": 112.44}, "sites": [["Na", "4e", 0.2438, 0.0205, 0.2521], ["H", "4e", -0.0255, 0.621, 0.9204], ["H", "4e", 0.1349, 0.6903, 0.4295], ["H", "4e", 0.3872, 0.0919, 0.8506], ["H", "4e", 0.489, 0.7521, 0.3599], ["B", "4e", 0.2763, 0.5918, 0.2244], ["O", "4e", 0.1422, 0.5983, 0.3858], ["O", "4e", 0.1421, 0.6458, 0.9747], ["O", "4e", 0.3323, 0.0457, 0.6909], ["O", "4e", 0.4917, 0.161, 0.1657]], "relaxed_in": "r²SCAN+rVV10", "starting_structure": "a measured one from the Crystallography Open Database"}, "values": {"has_imaginary_modes": null, "highest_frequency_cm-1": 3784, "optical_frequencies_at_gamma_cm-1": [27, 63, 121, 128, 129, 131, 132, 137, 142, 144, 148, 149, 162, 174, 175, 180, 182, 200, 209, 213, 221, 231, 237, 241, 245, 256, 257, 258, 271, 279, 283, 297, 302, 367, 396, 397, 403, 418, 421, 422, 430, 437, 448, 505, 512, 515, 517, 523, 524, 531, 534, 539, 544, 550, 560, 587, 589, 737, 741, 742, 742, 757, 764, 774, 808, 815, 824, 826, 837, 852, 874, 885, 893, 901, 927, 928, 944, 957, 965, 978, 979, 987, 998, 1002, 1005, 1059, 1082, 1099, 1106, 1227, 1241, 1242, 1255, 1256, 1259, 1286, 1298, 1315, 1315, 1329, 1341, 3268, 3269, 3285, 3336, 3401, 3409, 3410, 3413, 3491, 3492, 3514, 3516, 3773, 3773, 3777, 3783], "highest_longitudinal_frequency_at_gamma_cm-1": 3784, "frequencies_at_zone_boundary_cm-1": {"q = (0, 1/2, 0)": [17, 17, 44, 44, 75, 75, 130, 130, 133, 133, 141, 141, 148, 148, 159, 159, 170, 170, 191, 191, 199, 199, 222, 222, 236, 236, 237, 237, 259, 259, 266, 266, 282, 282, 300, 300, 388, 388, 399, 399, 416, 416, 423, 423, 443, 443, 508, 508, 514, 514, 527, 527, 532, 532, 548, 548, 554, 554, 590, 590, 738, 738, 743, 743, 762, 762, 796, 796, 820, 820, 835, 835, 868, 868, 896, 896, 916, 916, 943, 943, 962, 962, 976, 976, 995, 995, 1011, 1011, 1074, 1074, 1103, 1103, 1238, 1238, 1248, 1248, 1261, 1261, 1293, 1293, 1312, 1312, 1345, 1345, 3269, 3269, 3338, 3338, 3404, 3404, 3417, 3417, 3491, 3491, 3517, 3517, 3772, 3772, 3784, 3784], "q = (1/2, 0, 0)": [61, 64, 75, 92, 95, 106, 112, 119, 123, 131, 139, 144, 157, 159, 170, 173, 173, 181, 188, 196, 204, 217, 219, 222, 227, 228, 242, 244, 260, 262, 264, 265, 266, 275, 280, 289, 369, 385, 407, 412, 418, 420, 424, 432, 435, 451, 504, 514, 518, 520, 526, 530, 536, 538, 540, 546, 550, 562, 589, 594, 732, 734, 739, 740, 761, 771, 774, 793, 820, 822, 833, 845, 863, 870, 876, 902, 903, 906, 930, 946, 967, 968, 975, 977, 1000, 1002, 1008, 1010, 1064, 1081, 1146, 1172, 1220, 1236, 1242, 1252, 1259, 1268, 1277, 1296, 1317, 1317, 1327, 1341, 3269, 3271, 3286, 3305, 3401, 3405, 3430, 3432, 3492, 3493, 3516, 3535, 3773, 3773, 3777, 3779], "q = (1/2, 1/2, 0)": [64, 64, 84, 84, 104, 104, 113, 113, 127, 127, 141, 141, 156, 156, 169, 169, 176, 176, 197, 197, 209, 209, 223, 223, 226, 226, 244, 244, 262, 262, 263, 263, 269, 269, 282, 282, 390, 390, 400, 400, 416, 416, 425, 425, 445, 445, 506, 506, 518, 518, 533, 533, 536, 536, 546, 546, 551, 551, 595, 595, 732, 732, 740, 740, 764, 764, 784, 784, 822, 822, 840, 840, 872, 872, 887, 887, 907, 907, 933, 933, 969, 969, 977, 977, 994, 994, 1008, 1008, 1074, 1074, 1158, 1158, 1227, 1227, 1245, 1245, 1267, 1267, 1285, 1285, 1317, 1317, 1336, 1336, 3270, 3270, 3297, 3297, 3403, 3403, 3431, 3431, 3492, 3492, 3525, 3525, 3772, 3772, 3778, 3778], "q = (1/2, 0, 1/2)": [72, 72, 79, 79, 118, 118, 121, 121, 136, 136, 143, 143, 149, 149, 166, 166, 183, 183, 198, 198, 208, 208, 224, 224, 225, 225, 231, 231, 256, 256, 260, 260, 282, 282, 298, 298, 386, 386, 404, 404, 420, 420, 427, 427, 477, 477, 509, 509, 524, 524, 528, 528, 534, 534, 547, 547, 559, 559, 566, 566, 739, 739, 744, 744, 767, 767, 779, 779, 824, 824, 831, 831, 867, 867, 892, 892, 903, 903, 929, 929, 974, 974, 978, 978, 993, 993, 1005, 1005, 1081, 1081, 1101, 1101, 1242, 1242, 1259, 1259, 1270, 1270, 1293, 1293, 1332, 1332, 1339, 1339, 3276, 3276, 3295, 3295, 3403, 3403, 3413, 3413, 3492, 3492, 3523, 3523, 3774, 3774, 3776, 3776], "q = (1/2, 1/2, 1/2)": [74, 74, 79, 79, 116, 116, 121, 121, 128, 128, 142, 142, 157, 157, 167, 167, 186, 186, 194, 194, 211, 211, 218, 218, 229, 229, 230, 230, 257, 257, 260, 260, 285, 285, 298, 298, 386, 386, 411, 411, 411, 411, 424, 424, 483, 483, 502, 502, 527, 527, 527, 527, 535, 535, 546, 546, 561, 561, 562, 562, 740, 740, 742, 742, 769, 769, 777, 777, 826, 826, 834, 834, 876, 876, 884, 884, 906, 906, 912, 912, 973, 973, 987, 987, 995, 995, 1005, 1005, 1084, 1084, 1097, 1097, 1249, 1249, 1251, 1251, 1264, 1264, 1294, 1294, 1335, 1335, 1337, 1337, 3281, 3281, 3292, 3292, 3403, 3403, 3413, 3413, 3492, 3492, 3523, 3523, 3775, 3775, 3776, 3776], "q = (0, 1/2, 1/2)": [77, 77, 92, 92, 95, 95, 101, 101, 137, 137, 138, 138, 165, 165, 165, 165, 173, 173, 184, 184, 207, 207, 213, 213, 222, 222, 229, 229, 257, 257, 269, 269, 296, 296, 296, 296, 400, 400, 404, 404, 418, 418, 418, 418, 485, 485, 498, 498, 528, 528, 529, 529, 535, 535, 544, 544, 559, 559, 562, 562, 736, 736, 740, 740, 779, 779, 781, 781, 820, 820, 838, 838, 867, 867, 884, 884, 909, 909, 926, 926, 980, 980, 987, 987, 1000, 1000, 1030, 1030, 1082, 1082, 1085, 1085, 1243, 1243, 1244, 1244, 1272, 1272, 1280, 1280, 1329, 1329, 1332, 1332, 3283, 3283, 3284, 3284, 3405, 3405, 3442, 3442, 3493, 3493, 3511, 3511, 3775, 3775, 3776, 3776], "q = (0, 0, 1/2)": [81, 81, 85, 85, 98, 98, 108, 108, 136, 136, 140, 140, 147, 147, 171, 171, 176, 176, 187, 187, 207, 207, 215, 215, 221, 221, 229, 229, 253, 253, 272, 272, 291, 291, 300, 300, 395, 395, 406, 406, 414, 414, 428, 428, 479, 479, 509, 509, 522, 522, 529, 529, 533, 533, 546, 546, 559, 559, 565, 565, 736, 736, 739, 739, 772, 772, 790, 790, 819, 819, 836, 836, 855, 855, 890, 890, 917, 917, 927, 927, 980, 980, 988, 988, 994, 994, 1030, 1030, 1079, 1079, 1090, 1090, 1236, 1236, 1249, 1249, 1271, 1271, 1286, 1286, 1324, 1324, 1333, 1333, 3276, 3276, 3289, 3289, 3405, 3405, 3442, 3442, 3493, 3493, 3511, 3511, 3774, 3774, 3777, 3777]}, "dispersion_cm-1": {"(ζ, 0, 0)": {"ζ = 0": [0, 0, 0, 27, 63, 121, 128, 129, 131, 132, 137, 145, 148, 149, 149, 162, 174, "…", 3538, 3773, 3773, 3777, 3783], "ζ = 1/4*": [26, 45, 67, 72, 74, 112, 118, 121, 131, 135, 139, 139, 143, 156, 163, "…", 3536, 3773, 3773, 3777, 3781], "ζ = 1/2": [61, 64, 75, 92, 95, 106, 112, 119, 123, 131, 139, 144, 157, 159, 171, "…", 3535, 3773, 3773, 3777, 3779]}, "(0, ζ, 0)": {"ζ = 0": [0, 0, 0, 27, 63, 121, 128, 129, 131, 132, 137, 142, 145, 148, 149, 162, 175, "…", 3519, 3773, 3773, 3783, 3784], "ζ = 1/4*": [9, 23, 24, 39, 58, 105, 129, 130, 132, 133, 138, 142, 146, 149, 152, "…", 3517, 3518, 3773, 3773, 3783, 3784], "ζ = 1/2": [17, 17, 44, 44, 75, 75, 130, 130, 133, 133, 141, 141, 148, 148, 159, 159, 170, 170, 191, 191, 199, 199, 222, 222, 236, 236, 237, 237, 259, 259, "…", 3417, 3417, 3491, 3491, 3517, 3517, 3773, 3773, 3784, 3784]}, "(0, 0, ζ)": {"ζ = 0": [0, 0, 0, 27, 63, 121, 129, 131, 131, 132, 137, 145, 146, 148, 149, 162, 174, "…", 3517, 3773, 3773, 3777, 3783], "ζ = 1/4*": [41, 47, 59, 72, 79, 113, 114, 124, 131, 136, 138, 140, 153, 156, 161, "…", 3514, 3773, 3774, 3776, 3781], "ζ = 1/2": [81, 81, 85, 85, 98, 98, 108, 108, 136, 136, 140, 140, 147, 147, 171, 171, 176, 176, 187, 187, 207, 207, 215, 215, 221, 221, 229, 229, 253, 253, "…", 3442, 3442, 3493, 3493, 3511, 3511, 3774, 3774, 3777, 3777]}}, "density_of_states": {"bin_width_cm-1": 200, "percent_of_modes": [17, 15, 18, 7, 15, 5, 10, 0, 0, 0, 0, 0, 0, 0, 0, 0, 3, 7, 3]}, "mean_frequency_cm-1": 988, "mean_frequency_by_element_cm-1": {"Na": 207, "H": 1719, "B": 856, "O": 485}, "debye_temperature_of_the_mean_frequency_K": 1895, "widest_gap_cm-1": 1919, "branch_groups": [{"branches": 36, "range_cm-1": [0, 303], "kinetic_energy_percent": {"O": 59, "Na": 32}}, {"branches": 24, "range_cm-1": [367, 598], "kinetic_energy_percent": {"O": 72, "H": 23}}, {"branches": 4, "range_cm-1": [732, 745], "kinetic_energy_percent": {"O": 77, "H": 22}}, {"branches": 8, "range_cm-1": [757, 845], "kinetic_energy_percent": {"H": 80, "O": 15}}, {"branches": 16, "range_cm-1": [852, 1043], "kinetic_energy_percent": {"H": 44, "B": 38, "O": 17}}, {"branches": 4, "range_cm-1": [1059, 1172], "kinetic_energy_percent": {"H": 55, "B": 30, "O": 15}}, {"branches": 8, "range_cm-1": [1220, 1299], "kinetic_energy_percent": {"H": 78, "B": 13}}, {"branches": 4, "range_cm-1": [1312, 1349], "kinetic_energy_percent": {"H": 80, "B": 13}}, {"branches": 4, "range_cm-1": [3268, 3340], "kinetic_energy_percent": {"H": 94}}, {"branches": 4, "range_cm-1": [3401, 3455], "kinetic_energy_percent": {"H": 94}}, {"branches": 2, "range_cm-1": [3491, 3493], "kinetic_energy_percent": {"H": 94}}, {"branches": 2, "range_cm-1": [3510, 3537], "kinetic_energy_percent": {"H": 94}}, {"branches": 4, "range_cm-1": [3772, 3784], "kinetic_energy_percent": {"H": 94}}], "zero_point_energy_meV_per_atom": 183.7, "vibrational_free_energy_meV_per_atom": {"50 K": 184, "100 K": 183, "200 K": 177, "298 K": 167, "600 K": 114, "1000 K": 0}, "vibrational_entropy_J_per_K_mol_atoms": {"50 K": 0.8, "100 K": 2.9, "200 K": 7.5, "298 K": 11.7, "600 K": 22.2, "1000 K": 31.9}, "isochoric_heat_capacity_J_per_K_mol_atoms": {"50 K": 1.7, "100 K": 4.6, "200 K": 8.9, "298 K": 12.1, "600 K": 17.6, "1000 K": 20.5}, "isochoric_specific_heat_at_298_K_J_per_g_K": 1.19, "mean_on_site_force_constant_N_per_m": {"Na": 68, "H": 266, "B": 545, "O": 468}, "rms_displacement_along_one_axis_at_298_K_Å": null, "rms_displacement_along_one_axis_at_0_K_Å": null, "rms_displacement_by_axis_at_298_K_Å": null}, "measured": ["Measured on NaBO2(H2O)2 (P-1): standard entropy 37 cal/(mol K), or 15.5 J/(K·mol of atoms) (298 K).", "Measured on NaBO2(H2O)2 (P-1): standard entropy 37 cal/(mol K) (298 K)."], "ground_state": {"method": "r²SCAN+rVV10", "program": "dft", "energy_above_hull_meV_per_atom": 0, "magnetic_order": "none"}, "notes_on_the_results": {"notes": ["The mode of 17 cm⁻¹ at q = (0, 1/2, 0) is within the calculation's noise of zero, and so might be imaginary.", "The zone's boundary is listed only where a wave doubles the cell. The softest mode there has 63% of its kinetic energy on O, 22% on Na and 11% on B, and moves the atoms mostly along a.", "A mode at Γ or on the zone's boundary is too soft, beside the calculation's noise, to be sure of its frequency or that it's real, so the displacements are unsettled and may be far off, and the sums at 50 to 200 K are less sure than the rest.", "The remaining notes are on the crystal's structure and ground state.", "Its volume ends 6% smaller than in the measured structure from which it began. The calculation leaves out thermal and zero-point expansion."]}, "run_times": {"this_property": ["r²SCAN+rVV10 single point, 271 runs: from 6 s (40 atoms, 32 k-points) to 23 s (80 atoms, 16 k-points) on 16 vCPUs, summing to 68 min.", "r²SCAN DFPT permittivity and Born charges with their ground state (40 atoms, 32 k-points, further k-points of its own for the field's response): 20 s on 16 vCPUs (AMD EPYC).", "phonopy, phonon spectrum and thermal properties from given force constants (40 atoms): 17 s on 4 vCPUs (AMD EPYC).", "phonopy, phonon density of states from given force constants (40 atoms): 7 s on 4 vCPUs (AMD EPYC).", "phonopy, phonon dispersion from given force constants (40 atoms): 2 s on 4 vCPUs (AMD EPYC).", "Together these used 18 vCPU-hours."]}}